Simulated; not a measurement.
{"material": "amorphous InLuO₃ on GaN", "family": "amorphous insulators on GaN and silicon carbide", "design": {"channel": "GaN", "host": "Lu", "guest": "In", "share": 0.5, "nitrogen": 0}, "what": "one periodic stack of amorphous InLuO₃ and GaN(0001), with two interfaces", "formula": "Ga120In23Lu23H18N120O78", "method": "Quenched from the melt with the learned potential PET-MAD, and partly relaxed in r²SCAN with the channel's inner planes held. The barriers use this stack's line-up, HSE06 edges for the channel, and dielectric-dependent PBE0 edges for the vibrating glass. The channel is two mirrored halves, whose backs are capped with hydrogen and face each other across a gap.", "check_against_measurements": {"summary": "Barriers for holes were compared with 18 photoemission values from three groups, mostly of simple oxides on GaN. A change of insulator within one group's values was 0.63 eV off, against 1.03 eV for predicting no change, but among the metal oxides alone it was hardly better than predicting no change. Barriers for electrons failed the same check (1.6 eV off, no better than no change), and oxynitrides, the interface's own dipole and the other properties are unchecked.", "properties": {"barrier for holes": {"bar": "missed, with an error in a change of 0.63 eV, where 0.5 was allowed and predicting no change gives 1.03", "least_change_taken_as_resolved": "0.65 eV"}}, "failed": {"barrier for electrons": "an error in a change of 1.63 eV, against a bar of 0.50 and 1.60 for predicting no change"}}, "known_limit": "Against 12 measured cases on GaN and SiC, ten of this method's conduction edges were within about 0.8 eV, as often high as low. MgO's was about 3 eV too low, and that of an oxide of Al and Ti 1.5 eV too high. So a change in the barrier for electrons between insulators was no better than predicting none.", "caveats": ["By our own rule, a cell is partly crystallised if its cations' strongest Bragg peak is over half a perfect crystal's. Glassy ones have 0.15 to 0.4 of it, and some lie between.", "The hybrid's gaps of these glasses can miss those of real films by about 2 eV either way. Silica's is 9.9 eV against a measured 8.9 (Afanas'ev and Stesmans, 2000), and MgO's barriers on GaN are 2.3 eV for holes and 0.1 for electrons, against a measured 1.2 and 2.8 (Supardan and colleagues, 2019)."], "quench_ps": 13.8, "partly_crystallised": false, "strongest_bragg_peak_of_the_cations": 0.367, "barriers_ev": {"electrons": -1.171, "holes": 1.695}, "r2scan_gap_at_one_k_point_ev": 0.729, "largest_force_left_ev_angstrom": 0.048, "structure_from_learned_potential": {"lattice_angstrom": [[9.567, 5.524, 0.0], [-9.567, 5.524, 0.0], [0.0, 0.0, 47.446]], "sites_fractional": [["Ga", 0.0033, 0.5059, 0.5909], ["Ga", 0.1681, 0.8405, 0.5921], ["Ga", 0.0004, 0.0046, 0.5921], ["Ga", 0.1665, 0.3357, 0.5916], ["Ga", 0.3351, 0.6738, 0.5909], ["Ga", 0.3325, 0.1682, 0.5911], ["Ga", 0.501, 0.5066, 0.5892], ["Ga", 0.668, 0.8412, 0.5921], ["Ga", 0.5008, 0.0061, 0.5922], ["Ga", 0.6693, 0.3373, 0.589], ["Ga", 0.8373, 0.6736, 0.5922], ["Ga", 0.8349, 0.1703, 0.59], ["N", 0.1683, 0.673, 0.5779], ["N", 0.3333, 0.0036, 0.5776], ["N", 0.1661, 0.1691, 0.5778], ["N", 0.3327, 0.5047, 0.5777], ["N", 0.5019, 0.8384, 0.5779], ["N", 0.5007, 0.3373, 0.5777], ["N", 0.6697, 0.6739, 0.5781], ["N", 0.8348, 0.0033, 0.5778], ["N", 0.6687, 0.1706, 0.577], ["N", 0.8362, 0.5069, 0.5778], ["N", 0.0014, 0.8395, 0.578], ["N", 0.0022, 0.3385, 0.5775], ["Ga", 0.167, 0.6678, 0.5368], ["Ga", 0.3333, 0.0, 0.5369], ["Ga", 0.1663, 0.1667, 0.5369], ["Ga", 0.3326, 0.5005, 0.5366], ["Ga", 0.5005, 0.8341, 0.5369], ["Ga", 0.4996, 0.3333, 0.5364], ["Ga", 0.6679, 0.6684, 0.5369], ["Ga", 0.8336, 0.9999, 0.5367], ["Ga", 0.6665, 0.1663, 0.5363], ["Ga", 0.8343, 0.5016, 0.5366], ["Ga", 0.0005, 0.8342, 0.537], ["Ga", 0.0006, 0.3341, 0.5366], ["N", 0.0, 0.5, 0.5231], ["N", 0.1667, 0.8333, 0.5231], ["N", 0.0, 0.0, 0.5231], ["N", 0.1667, 0.3333, 0.5231], ["N", 0.3333, 0.6667, 0.5231], ["N", 0.3333, 0.1667, 0.5231], ["N", 0.5, 0.5, 0.5231], ["N", 0.6667, 0.8333, 0.5231], ["N", 0.5, 0.0, 0.5231], ["N", 0.6667, 0.3333, 0.5231], ["N", 0.8333, 0.6667, 0.5231], ["N", 0.8333, 0.1667, 0.5231], ["Ga", 0.0, 0.5, 0.4819], ["Ga", 0.1667, 0.8333, 0.4819], ["Ga", 0.0, 0.0, 0.4819], ["Ga", 0.1667, 0.3333, 0.4819], ["Ga", 0.3333, 0.6667, 0.4819], ["Ga", 0.3333, 0.1667, 0.4819], ["Ga", 0.5, 0.5, 0.4819], ["Ga", 0.6667, 0.8333, 0.4819], ["Ga", 0.5, 0.0, 0.4819], ["Ga", 0.6667, 0.3333, 0.4819], ["Ga", 0.8333, 0.6667, 0.4819], ["Ga", 0.8333, 0.1667, 0.4819], ["N", 0.1667, 0.6667, 0.4684], ["N", 0.3333, 1.0, 0.4684], ["N", 0.1667, 0.1667, 0.4684], ["N", 0.3333, 0.5, 0.4684], ["N", 0.5, 0.8333, 0.4684], ["N", 0.5, 0.3333, 0.4684], ["N", 0.6667, 0.6667, 0.4684], ["N", 0.8333, 1.0, 0.4684], ["N", 0.6667, 0.1667, 0.4684], ["N", 0.8333, 0.5, 0.4684], ["N", 0.0, 0.8333, 0.4684], ["N", 1.0, 0.3333, 0.4684], ["Ga", 0.1667, 0.6667, 0.4271], ["Ga", 0.3333, 1.0, 0.4271], ["Ga", 0.1667, 0.1667, 0.4271], ["Ga", 0.3333, 0.5, 0.4271], ["Ga", 0.5, 0.8333, 0.4271], ["Ga", 0.5, 0.3333, 0.4271], ["Ga", 0.6667, 0.6667, 0.4271], ["Ga", 0.8333, 1.0, 0.4271], ["Ga", 0.6667, 0.1667, 0.4271], ["Ga", 0.8333, 0.5, 0.4271], ["Ga", 0.0, 0.8333, 0.4271], ["Ga", 1.0, 0.3333, 0.4271], ["N", 0.0, 0.5, 0.4137], ["N", 0.1667, 0.8333, 0.4137], ["N", 0.0, 0.0, 0.4137], ["N", 0.1667, 0.3333, 0.4137], ["N", 0.3333, 0.6667, 0.4137], ["N", 0.3333, 0.1667, 0.4137], ["N", 0.5, 0.5, 0.4137], ["N", 0.6667, 0.8333, 0.4137], ["N", 0.5, 0.0, 0.4137], ["N", 0.6667, 0.3333, 0.4137], ["N", 0.8333, 0.6667, 0.4137], ["N", 0.8333, 0.1667, 0.4137], ["Ga", 0.0, 0.5, 0.3724], ["Ga", 0.1667, 0.8333, 0.3724], ["Ga", 0.0, 0.0, 0.3724], ["Ga", 0.1667, 0.3333, 0.3724], ["Ga", 0.3333, 0.6667, 0.3724], ["Ga", 0.3333, 0.1667, 0.3724], ["Ga", 0.5, 0.5, 0.3724], ["Ga", 0.6667, 0.8333, 0.3724], ["Ga", 0.5, 0.0, 0.3724], ["Ga", 0.6667, 0.3333, 0.3724], ["Ga", 0.8333, 0.6667, 0.3724], ["Ga", 0.8333, 0.1667, 0.3724], ["N", 0.1667, 0.6667, 0.3589], ["N", 0.3333, 1.0, 0.3589], ["N", 0.1667, 0.1667, 0.3589], ["N", 0.3333, 0.5, 0.3589], ["N", 0.5, 0.8333, 0.3589], ["N", 0.5, 0.3333, 0.3589], ["N", 0.6667, 0.6667, 0.3589], ["N", 0.8333, 1.0, 0.3589], ["N", 0.6667, 0.1667, 0.3589], ["N", 0.8333, 0.5, 0.3589], ["N", 0.0, 0.8333, 0.3589], ["N", 1.0, 0.3333, 0.3589], ["H", 0.3333, 1.0, 0.3374], ["H", 0.1667, 0.1667, 0.3374], ["H", 0.3333, 0.5, 0.3374], ["H", 0.5, 0.8333, 0.3374], ["H", 0.6667, 0.6667, 0.3374], ["H", 0.6667, 0.1667, 0.3374], ["H", 0.8333, 0.5, 0.3374], ["H", 0.0, 0.8333, 0.3374], ["H", 1.0, 0.3333, 0.3374], ["Ga", 0.0054, 0.5002, 0.0013], ["Ga", 0.1653, 0.8374, 0.9987], ["Ga", 0.0014, 0.0031, 0.0002], ["Ga", 0.173, 0.3324, 0.9995], ["Ga", 0.3318, 0.6675, 0.0001], ["Ga", 0.3351, 0.1662, 0.0011], ["Ga", 0.5008, 0.5033, 0.9995], ["Ga", 0.6683, 0.8368, 0.0004], ["Ga", 0.4979, 0.998, 0.9985], ["Ga", 0.6707, 0.3365, 0.9992], ["Ga", 0.8343, 0.6683, 0.9989], ["Ga", 0.8361, 0.1667, 0.9995], ["N", 0.1675, 0.6714, 0.0134], ["N", 0.3343, 0.9992, 0.0137], ["N", 0.169, 0.1651, 0.0143], ["N", 0.3357, 0.5029, 0.0136], ["N", 0.5004, 0.8345, 0.0135], ["N", 0.5032, 0.3367, 0.0128], ["N", 0.6684, 0.668, 0.0132], ["N", 0.8347, 0.0015, 0.0139], ["N", 0.6664, 0.1666, 0.0123], ["N", 0.8363, 0.5022, 0.0129], ["N", 0.9987, 0.8342, 0.0133], ["N", 0.0033, 0.3323, 0.0138], ["Ga", 0.1672, 0.6679, 0.0545], ["Ga", 0.3336, 0.9994, 0.0544], ["Ga", 0.1668, 0.1665, 0.0548], ["Ga", 0.3336, 0.5003, 0.0545], ["Ga", 0.5001, 0.8338, 0.0544], ["Ga", 0.5007, 0.3341, 0.0543], ["Ga", 0.6671, 0.6668, 0.0543], ["Ga", 0.8337, 0.0004, 0.0547], ["Ga", 0.6664, 0.1663, 0.0539], ["Ga", 0.8336, 0.5005, 0.0543], ["Ga", 0.0, 0.8333, 0.0542], ["Ga", 0.0006, 0.3327, 0.0545], ["N", 0.0, 0.5, 0.0682], ["N", 0.1667, 0.8333, 0.0682], ["N", 0.0, 0.0, 0.0682], ["N", 0.1667, 0.3333, 0.0682], ["N", 0.3333, 0.6667, 0.0682], ["N", 0.3333, 0.1667, 0.0682], ["N", 0.5, 0.5, 0.0682], ["N", 0.6667, 0.8333, 0.0682], ["N", 0.5, 0.0, 0.0682], ["N", 0.6667, 0.3333, 0.0682], ["N", 0.8333, 0.6667, 0.0682], ["N", 0.8333, 0.1667, 0.0682], ["Ga", 0.0, 0.5, 0.1095], ["Ga", 0.1667, 0.8333, 0.1095], ["Ga", 0.0, 0.0, 0.1095], ["Ga", 0.1667, 0.3333, 0.1095], ["Ga", 0.3333, 0.6667, 0.1095], ["Ga", 0.3333, 0.1667, 0.1095], ["Ga", 0.5, 0.5, 0.1095], ["Ga", 0.6667, 0.8333, 0.1095], ["Ga", 0.5, 0.0, 0.1095], ["Ga", 0.6667, 0.3333, 0.1095], ["Ga", 0.8333, 0.6667, 0.1095], ["Ga", 0.8333, 0.1667, 0.1095], ["N", 0.1667, 0.6667, 0.123], ["N", 0.3333, 1.0, 0.123], ["N", 0.1667, 0.1667, 0.123], ["N", 0.3333, 0.5, 0.123], ["N", 0.5, 0.8333, 0.123], ["N", 0.5, 0.3333, 0.123], ["N", 0.6667, 0.6667, 0.123], ["N", 0.8333, 1.0, 0.123], ["N", 0.6667, 0.1667, 0.123], ["N", 0.8333, 0.5, 0.123], ["N", 0.0, 0.8333, 0.123], ["N", 1.0, 0.3333, 0.123], ["Ga", 0.1667, 0.6667, 0.1642], ["Ga", 0.3333, 1.0, 0.1642], ["Ga", 0.1667, 0.1667, 0.1642], ["Ga", 0.3333, 0.5, 0.1642], ["Ga", 0.5, 0.8333, 0.1642], ["Ga", 0.5, 0.3333, 0.1642], ["Ga", 0.6667, 0.6667, 0.1642], ["Ga", 0.8333, 1.0, 0.1642], ["Ga", 0.6667, 0.1667, 0.1642], ["Ga", 0.8333, 0.5, 0.1642], ["Ga", 0.0, 0.8333, 0.1642], ["Ga", 1.0, 0.3333, 0.1642], ["N", 0.0, 0.5, 0.1777], ["N", 0.1667, 0.8333, 0.1777], ["N", 0.0, 0.0, 0.1777], ["N", 0.1667, 0.3333, 0.1777], ["N", 0.3333, 0.6667, 0.1777], ["N", 0.3333, 0.1667, 0.1777], ["N", 0.5, 0.5, 0.1777], ["N", 0.6667, 0.8333, 0.1777], ["N", 0.5, 0.0, 0.1777], ["N", 0.6667, 0.3333, 0.1777], ["N", 0.8333, 0.6667, 0.1777], ["N", 0.8333, 0.1667, 0.1777], ["Ga", 0.0, 0.5, 0.219], ["Ga", 0.1667, 0.8333, 0.219], ["Ga", 0.0, 0.0, 0.219], ["Ga", 0.1667, 0.3333, 0.219], ["Ga", 0.3333, 0.6667, 0.219], ["Ga", 0.3333, 0.1667, 0.219], ["Ga", 0.5, 0.5, 0.219], ["Ga", 0.6667, 0.8333, 0.219], ["Ga", 0.5, 0.0, 0.219], ["Ga", 0.6667, 0.3333, 0.219], ["Ga", 0.8333, 0.6667, 0.219], ["Ga", 0.8333, 0.1667, 0.219], ["N", 0.1667, 0.6667, 0.2325], ["N", 0.3333, 1.0, 0.2325], ["N", 0.1667, 0.1667, 0.2325], ["N", 0.3333, 0.5, 0.2325], ["N", 0.5, 0.8333, 0.2325], ["N", 0.5, 0.3333, 0.2325], ["N", 0.6667, 0.6667, 0.2325], ["N", 0.8333, 1.0, 0.2325], ["N", 0.6667, 0.1667, 0.2325], ["N", 0.8333, 0.5, 0.2325], ["N", 0.0, 0.8333, 0.2325], ["N", 1.0, 0.3333, 0.2325], ["H", 0.3333, 1.0, 0.2539], ["H", 0.1667, 0.1667, 0.2539], ["H", 0.3333, 0.5, 0.2539], ["H", 0.5, 0.8333, 0.2539], ["H", 0.6667, 0.6667, 0.2539], ["H", 0.6667, 0.1667, 0.2539], ["H", 0.8333, 0.5, 0.2539], ["H", 0.0, 0.8333, 0.2539], ["H", 1.0, 0.3333, 0.2539], ["Lu", 0.6693, 0.6803, 0.6547], ["O", 0.2869, 0.7965, 0.7415], ["O", 0.1398, 0.4057, 0.901], ["O", 0.1334, 0.0114, 0.6855], ["Lu", 0.8388, 0.0346, 0.6611], ["O", 0.5013, 0.688, 0.6783], ["O", 0.9959, 0.1841, 0.8012], ["O", 0.9994, 0.0062, 0.9611], ["O", 0.8403, 0.1723, 0.9607], ["O", 0.9769, 0.934, 0.8112], ["Lu", 0.8857, 0.5255, 0.9376], ["In", 0.8376, 0.3327, 0.6476], ["O", 0.0049, 0.9261, 0.9074], ["O", 0.1852, 0.3236, 0.962], ["Lu", 0.4893, 0.333, 0.9385], ["O", 0.6878, 0.9848, 0.7949], ["In", 0.4843, 0.385, 0.712], ["O", 0.334, 0.1794, 0.6299], ["In", 0.0013, 0.8467, 0.6564], ["O", 0.8774, 0.934, 0.7454], ["O", 0.1506, 0.8304, 0.6306], ["O", 0.0718, 0.6731, 0.9098], ["O", 0.4038, 0.7336, 0.9048], ["In", 0.3481, 0.133, 0.7549], ["O", 0.9791, 0.226, 0.7417], ["In", 0.4966, 0.6735, 0.941], ["O", 0.6539, 0.497, 0.6801], ["O", 0.0307, 0.7126, 0.6866], ["O", 0.2529, 0.5384, 0.8517], ["O", 0.6794, 0.3481, 0.9595], ["In", 0.96, 0.8394, 0.7715], ["O", 0.9601, 0.5086, 0.7403], ["In", 0.7796, 0.4755, 0.767], ["O", 0.4197, 0.1081, 0.7151], ["Lu", 0.0372, 0.3364, 0.8337], ["Lu", 0.2279, 0.9023, 0.7089], ["O", 0.5071, 0.5102, 0.9598], ["O", 0.1439, 0.9718, 0.7464], ["O", 0.1699, 0.2557, 0.8471], ["In", 0.5066, 0.8777, 0.6556], ["O", 0.0036, 0.5057, 0.63], ["O", 0.5049, 0.5154, 0.6286], ["O", 0.8195, 0.6607, 0.7448], ["In", 0.6055, 0.5601, 0.833], ["O", 0.4075, 0.035, 0.7861], ["O", 0.1798, 0.3379, 0.63], ["Lu", 0.5104, 0.9194, 0.7677], ["O", 0.8392, 0.6687, 0.9593], ["O", 0.5083, 0.5582, 0.7338], ["O", 0.6507, 0.3696, 0.7311], ["In", 0.1735, 0.1763, 0.6562], ["O", 0.2309, 0.5169, 0.745], ["In", 0.5432, 0.2196, 0.808], ["O", 0.3331, 0.6795, 0.9613], ["O", 0.5549, 0.8212, 0.7355], ["Lu", 0.8194, 0.9875, 0.8253], ["O", 0.6607, 0.1107, 0.7478], ["Lu", 0.0563, 0.0974, 0.7237], ["Lu", 0.3683, 0.6861, 0.7141], ["In", 0.246, 0.8803, 0.8161], ["O", 0.941, 0.4464, 0.8573], ["O", 0.8582, 0.3441, 0.9145], ["O", 0.6702, 0.0417, 0.6807], ["O", 0.6617, 0.0489, 0.8982], ["Lu", 0.3615, 0.4506, 0.7653], ["O", 0.2938, 0.98, 0.9038], ["In", 0.9569, 0.58, 0.8245], ["O", 0.3329, 0.6787, 0.6303], ["O", 0.2869, 0.2696, 0.7362], ["O", 0.0205, 0.1911, 0.6853], ["O", 0.6765, 0.3438, 0.6284], ["In", 0.8364, 0.1774, 0.7738], ["O", 0.838, 0.6924, 0.6308], ["In", 0.1756, 0.0411, 0.9376], ["Lu", 0.1682, 0.1368, 0.8151], ["Lu", 0.6697, 0.1585, 0.9376], ["O", 0.3479, 0.1663, 0.9622], ["O", 0.3168, 0.252, 0.9072], ["O", 0.999, 0.0126, 0.6321], ["Lu", 0.3175, 0.835, 0.936], ["O", 0.8496, 0.1575, 0.8497], ["O", 0.3344, 0.8235, 0.6834], ["In", 0.4159, 0.683, 0.8284], ["O", 0.7696, 0.5678, 0.8095], ["In", 0.1332, 0.5713, 0.8825], ["O", 0.4803, 0.4187, 0.8621], ["O", 0.6684, 0.7314, 0.9103], ["In", 0.5114, 0.3429, 0.6473], ["O", 0.0521, 0.4864, 0.801], ["O", 0.1699, 0.8592, 0.96], ["O", 0.3807, 0.268, 0.7908], ["In", 0.103, 0.8469, 0.8844], ["O", 0.5838, 0.2195, 0.8486], ["Lu", 0.3275, 0.5077, 0.6544], ["O", 0.6707, 0.839, 0.9616], ["O", 0.1227, 0.7403, 0.8501], ["In", 0.2909, 0.388, 0.8796], ["In", 0.8372, 0.8376, 0.9391], ["O", 0.4735, 0.5706, 0.8021], ["O", 0.3463, 0.7738, 0.8007], ["In", 0.1467, 0.6262, 0.7675], ["Lu", 0.705, 0.7701, 0.7248], ["O", 0.8439, 0.3595, 0.6907], ["Lu", 0.6382, 0.1713, 0.7098], ["O", 0.1944, 0.53, 0.6844], ["O", 0.624, 0.7816, 0.8455], ["O", 0.8167, 0.8379, 0.6834], ["Lu", 0.4127, 0.1744, 0.8775], ["O", 0.7464, 0.3068, 0.7913], ["O", 0.8473, 0.1743, 0.6287], ["O", 0.0162, 0.4938, 0.9625], ["O", 0.5773, 0.252, 0.9069], ["O", 0.6733, 0.8555, 0.6317], ["Lu", 0.1598, 0.6748, 0.6554], ["Lu", 0.7552, 0.2481, 0.8752], ["Lu", 0.8429, 0.5491, 0.7063], ["O", 0.2679, 0.0457, 0.8401], ["O", 0.5022, 0.0187, 0.6296], ["O", 0.4924, 0.9928, 0.959], ["Lu", 0.0296, 0.3303, 0.9407], ["In", 0.6066, 0.8507, 0.8878], ["O", 0.0678, 0.7439, 0.7906], ["Lu", 0.038, 0.3886, 0.7141], ["O", 0.3619, 0.3449, 0.676]]}, "structure_after_r2scan": {"lattice_angstrom": [[9.567, 5.524, 0.0], [-9.567, 5.524, 0.0], [0.0, 0.0, 47.446]], "sites_fractional": [["Ga", 0.0005, 0.5006, 0.5905], ["Ga", 0.1659, 0.8355, 0.5922], ["Ga", 0.9981, 0.9993, 0.592], ["Ga", 0.1642, 0.3305, 0.5916], ["Ga", 0.3334, 0.6689, 0.5911], ["Ga", 0.3295, 0.1628, 0.591], ["Ga", 0.4986, 0.5011, 0.5893], ["Ga", 0.6655, 0.8354, 0.5921], ["Ga", 0.499, 0.002, 0.5925], ["Ga", 0.6673, 0.3327, 0.589], ["Ga", 0.8348, 0.6683, 0.5919], ["Ga", 0.8327, 0.1646, 0.59], ["N", 0.1666, 0.6684, 0.5781], ["N", 0.3316, 0.9989, 0.5777], ["N", 0.1637, 0.1645, 0.5778], ["N", 0.3306, 0.5001, 0.5779], ["N", 0.5, 0.8343, 0.5782], ["N", 0.4984, 0.3324, 0.5778], ["N", 0.6673, 0.6689, 0.5782], ["N", 0.8325, 0.9981, 0.5779], ["N", 0.6669, 0.1662, 0.5772], ["N", 0.8341, 0.5022, 0.5776], ["N", 0.9995, 0.8347, 0.5781], ["N", 0.9998, 0.3333, 0.5776], ["Ga", 0.1669, 0.6674, 0.5368], ["Ga", 0.3331, 0.9995, 0.5369], ["Ga", 0.166, 0.1662, 0.5368], ["Ga", 0.3324, 0.5001, 0.5366], ["Ga", 0.5003, 0.8338, 0.537], ["Ga", 0.4994, 0.3328, 0.5364], ["Ga", 0.6675, 0.6678, 0.5369], ["Ga", 0.8334, 0.9993, 0.5367], ["Ga", 0.6663, 0.1658, 0.5364], ["Ga", 0.8339, 0.501, 0.5365], ["Ga", 0.0003, 0.8338, 0.537], ["Ga", 0.0003, 0.3334, 0.5366], ["N", 0.0, 0.5, 0.5231], ["N", 0.1667, 0.8333, 0.5231], ["N", 0.0, 0.0, 0.5231], ["N", 0.1667, 0.3333, 0.5231], ["N", 0.3333, 0.6667, 0.5231], ["N", 0.3333, 0.1667, 0.5231], ["N", 0.5, 0.5, 0.5231], ["N", 0.6667, 0.8333, 0.5231], ["N", 0.5, 0.0, 0.5231], ["N", 0.6667, 0.3333, 0.5231], ["N", 0.8333, 0.6667, 0.5231], ["N", 0.8333, 0.1667, 0.5231], ["Ga", 0.0, 0.5, 0.4819], ["Ga", 0.1667, 0.8333, 0.4819], ["Ga", 0.0, 0.0, 0.4819], ["Ga", 0.1667, 0.3333, 0.4819], ["Ga", 0.3333, 0.6667, 0.4819], ["Ga", 0.3333, 0.1667, 0.4819], ["Ga", 0.5, 0.5, 0.4819], ["Ga", 0.6667, 0.8333, 0.4819], ["Ga", 0.5, 0.0, 0.4819], ["Ga", 0.6667, 0.3333, 0.4819], ["Ga", 0.8333, 0.6667, 0.4819], ["Ga", 0.8333, 0.1667, 0.4819], ["N", 0.1667, 0.6667, 0.4684], ["N", 0.3333, 1.0, 0.4684], ["N", 0.1667, 0.1667, 0.4684], ["N", 0.3333, 0.5, 0.4684], ["N", 0.5, 0.8333, 0.4684], ["N", 0.5, 0.3333, 0.4684], ["N", 0.6667, 0.6667, 0.4684], ["N", 0.8333, 1.0, 0.4684], ["N", 0.6667, 0.1667, 0.4684], ["N", 0.8333, 0.5, 0.4684], ["N", 0.0, 0.8333, 0.4684], ["N", 1.0, 0.3333, 0.4684], ["Ga", 0.1667, 0.6667, 0.4271], ["Ga", 0.3333, 1.0, 0.4271], ["Ga", 0.1667, 0.1667, 0.4271], ["Ga", 0.3333, 0.5, 0.4271], ["Ga", 0.5, 0.8333, 0.4271], ["Ga", 0.5, 0.3333, 0.4271], ["Ga", 0.6667, 0.6667, 0.4271], ["Ga", 0.8333, 1.0, 0.4271], ["Ga", 0.6667, 0.1667, 0.4271], ["Ga", 0.8333, 0.5, 0.4271], ["Ga", 0.0, 0.8333, 0.4271], ["Ga", 1.0, 0.3333, 0.4271], ["N", 0.0, 0.5, 0.4137], ["N", 0.1667, 0.8333, 0.4137], ["N", 0.0, 0.0, 0.4137], ["N", 0.1667, 0.3333, 0.4137], ["N", 0.3333, 0.6667, 0.4137], ["N", 0.3333, 0.1667, 0.4137], ["N", 0.5, 0.5, 0.4137], ["N", 0.6667, 0.8333, 0.4137], ["N", 0.5, 0.0, 0.4137], ["N", 0.6667, 0.3333, 0.4137], ["N", 0.8333, 0.6667, 0.4137], ["N", 0.8333, 0.1667, 0.4137], ["Ga", 0.0, 0.5, 0.3724], ["Ga", 0.1667, 0.8333, 0.3724], ["Ga", 0.0, 0.0, 0.3724], ["Ga", 0.1667, 0.3333, 0.3724], ["Ga", 0.3333, 0.6667, 0.3724], ["Ga", 0.3333, 0.1667, 0.3724], ["Ga", 0.5, 0.5, 0.3724], ["Ga", 0.6667, 0.8333, 0.3724], ["Ga", 0.5, 0.0, 0.3724], ["Ga", 0.6667, 0.3333, 0.3724], ["Ga", 0.8333, 0.6667, 0.3724], ["Ga", 0.8333, 0.1667, 0.3724], ["N", 0.1667, 0.6667, 0.3589], ["N", 0.3333, 1.0, 0.3589], ["N", 0.1667, 0.1667, 0.3589], ["N", 0.3333, 0.5, 0.3589], ["N", 0.5, 0.8333, 0.3589], ["N", 0.5, 0.3333, 0.3589], ["N", 0.6667, 0.6667, 0.3589], ["N", 0.8333, 1.0, 0.3589], ["N", 0.6667, 0.1667, 0.3589], ["N", 0.8333, 0.5, 0.3589], ["N", 0.0, 0.8333, 0.3589], ["N", 1.0, 0.3333, 0.3589], ["H", 0.3333, 1.0, 0.3374], ["H", 0.1667, 0.1667, 0.3374], ["H", 0.3333, 0.5, 0.3374], ["H", 0.5, 0.8333, 0.3374], ["H", 0.6667, 0.6667, 0.3374], ["H", 0.6667, 0.1667, 0.3374], ["H", 0.8333, 0.5, 0.3374], ["H", 0.0, 0.8333, 0.3374], ["H", 1.0, 0.3333, 0.3374], ["Ga", 0.0046, 0.4989, 0.0014], ["Ga", 0.1647, 0.8359, 0.9991], ["Ga", 0.0005, 0.0021, 0.0001], ["Ga", 0.1725, 0.3319, 0.9999], ["Ga", 0.332, 0.6664, 0.0006], ["Ga", 0.3337, 0.1643, 0.0014], ["Ga", 0.5006, 0.5018, 0.9998], ["Ga", 0.6677, 0.8352, 0.0006], ["Ga", 0.4963, 0.996, 0.999], ["Ga", 0.6691, 0.3351, 0.9995], ["Ga", 0.8339, 0.6673, 0.9992], ["Ga", 0.8346, 0.1654, 0.0004], ["N", 0.167, 0.67, 0.0135], ["N", 0.3334, 0.9979, 0.0139], ["N", 0.168, 0.164, 0.0143], ["N", 0.3357, 0.5019, 0.0138], ["N", 0.5006, 0.8337, 0.0137], ["N", 0.5019, 0.335, 0.013], ["N", 0.6679, 0.6667, 0.0133], ["N", 0.8342, 0.0001, 0.0139], ["N", 0.6649, 0.1656, 0.0125], ["N", 0.8356, 0.5009, 0.013], ["N", 0.9985, 0.8335, 0.0133], ["N", 0.0027, 0.3315, 0.014], ["Ga", 0.167, 0.6678, 0.0546], ["Ga", 0.3334, 0.9993, 0.0546], ["Ga", 0.1665, 0.1662, 0.0549], ["Ga", 0.3336, 0.5002, 0.0547], ["Ga", 0.5002, 0.8338, 0.0546], ["Ga", 0.5004, 0.3339, 0.0544], ["Ga", 0.667, 0.6666, 0.0544], ["Ga", 0.8337, 0.0, 0.0548], ["Ga", 0.666, 0.1662, 0.0541], ["Ga", 0.8335, 0.5004, 0.0544], ["Ga", 0.9999, 0.8334, 0.0543], ["Ga", 0.0005, 0.3328, 0.0547], ["N", 0.0, 0.5, 0.0682], ["N", 0.1667, 0.8333, 0.0682], ["N", 0.0, 0.0, 0.0682], ["N", 0.1667, 0.3333, 0.0682], ["N", 0.3333, 0.6667, 0.0682], ["N", 0.3333, 0.1667, 0.0682], ["N", 0.5, 0.5, 0.0682], ["N", 0.6667, 0.8333, 0.0682], ["N", 0.5, 0.0, 0.0682], ["N", 0.6667, 0.3333, 0.0682], ["N", 0.8333, 0.6667, 0.0682], ["N", 0.8333, 0.1667, 0.0682], ["Ga", 0.0, 0.5, 0.1095], ["Ga", 0.1667, 0.8333, 0.1095], ["Ga", 0.0, 0.0, 0.1095], ["Ga", 0.1667, 0.3333, 0.1095], ["Ga", 0.3333, 0.6667, 0.1095], ["Ga", 0.3333, 0.1667, 0.1095], ["Ga", 0.5, 0.5, 0.1095], ["Ga", 0.6667, 0.8333, 0.1095], ["Ga", 0.5, 0.0, 0.1095], ["Ga", 0.6667, 0.3333, 0.1095], ["Ga", 0.8333, 0.6667, 0.1095], ["Ga", 0.8333, 0.1667, 0.1095], ["N", 0.1667, 0.6667, 0.123], ["N", 0.3333, 1.0, 0.123], ["N", 0.1667, 0.1667, 0.123], ["N", 0.3333, 0.5, 0.123], ["N", 0.5, 0.8333, 0.123], ["N", 0.5, 0.3333, 0.123], ["N", 0.6667, 0.6667, 0.123], ["N", 0.8333, 1.0, 0.123], ["N", 0.6667, 0.1667, 0.123], ["N", 0.8333, 0.5, 0.123], ["N", 0.0, 0.8333, 0.123], ["N", 1.0, 0.3333, 0.123], ["Ga", 0.1667, 0.6667, 0.1642], ["Ga", 0.3333, 1.0, 0.1642], ["Ga", 0.1667, 0.1667, 0.1642], ["Ga", 0.3333, 0.5, 0.1642], ["Ga", 0.5, 0.8333, 0.1642], ["Ga", 0.5, 0.3333, 0.1642], ["Ga", 0.6667, 0.6667, 0.1642], ["Ga", 0.8333, 1.0, 0.1642], ["Ga", 0.6667, 0.1667, 0.1642], ["Ga", 0.8333, 0.5, 0.1642], ["Ga", 0.0, 0.8333, 0.1642], ["Ga", 1.0, 0.3333, 0.1642], ["N", 0.0, 0.5, 0.1777], ["N", 0.1667, 0.8333, 0.1777], ["N", 0.0, 0.0, 0.1777], ["N", 0.1667, 0.3333, 0.1777], ["N", 0.3333, 0.6667, 0.1777], ["N", 0.3333, 0.1667, 0.1777], ["N", 0.5, 0.5, 0.1777], ["N", 0.6667, 0.8333, 0.1777], ["N", 0.5, 0.0, 0.1777], ["N", 0.6667, 0.3333, 0.1777], ["N", 0.8333, 0.6667, 0.1777], ["N", 0.8333, 0.1667, 0.1777], ["Ga", 0.0, 0.5, 0.219], ["Ga", 0.1667, 0.8333, 0.219], ["Ga", 0.0, 0.0, 0.219], ["Ga", 0.1667, 0.3333, 0.219], ["Ga", 0.3333, 0.6667, 0.219], ["Ga", 0.3333, 0.1667, 0.219], ["Ga", 0.5, 0.5, 0.219], ["Ga", 0.6667, 0.8333, 0.219], ["Ga", 0.5, 0.0, 0.219], ["Ga", 0.6667, 0.3333, 0.219], ["Ga", 0.8333, 0.6667, 0.219], ["Ga", 0.8333, 0.1667, 0.219], ["N", 0.1667, 0.6667, 0.2325], ["N", 0.3333, 1.0, 0.2325], ["N", 0.1667, 0.1667, 0.2325], ["N", 0.3333, 0.5, 0.2325], ["N", 0.5, 0.8333, 0.2325], ["N", 0.5, 0.3333, 0.2325], ["N", 0.6667, 0.6667, 0.2325], ["N", 0.8333, 1.0, 0.2325], ["N", 0.6667, 0.1667, 0.2325], ["N", 0.8333, 0.5, 0.2325], ["N", 0.0, 0.8333, 0.2325], ["N", 1.0, 0.3333, 0.2325], ["H", 0.3333, 1.0, 0.2539], ["H", 0.1667, 0.1667, 0.2539], ["H", 0.3333, 0.5, 0.2539], ["H", 0.5, 0.8333, 0.2539], ["H", 0.6667, 0.6667, 0.2539], ["H", 0.6667, 0.1667, 0.2539], ["H", 0.8333, 0.5, 0.2539], ["H", 0.0, 0.8333, 0.2539], ["H", 1.0, 0.3333, 0.2539], ["Lu", 0.6632, 0.6651, 0.6549], ["O", 0.2735, 0.7792, 0.7415], ["O", 0.1255, 0.3882, 0.901], ["O", 0.125, 0.9968, 0.6854], ["Lu", 0.8306, 0.0192, 0.6608], ["O", 0.4969, 0.671, 0.6802], ["O", 0.9807, 0.1594, 0.8014], ["O", 0.9964, 0.0017, 0.9609], ["O", 0.8335, 0.1668, 0.9617], ["O", 0.9617, 0.9087, 0.8114], ["Lu", 0.8795, 0.5193, 0.9376], ["In", 0.8335, 0.3228, 0.6472], ["O", 0.0009, 0.9152, 0.9071], ["O", 0.1816, 0.3228, 0.9624], ["Lu", 0.4839, 0.3264, 0.9384], ["O", 0.6716, 0.9665, 0.7958], ["In", 0.4707, 0.3529, 0.7122], ["O", 0.3275, 0.1677, 0.6298], ["In", 0.9941, 0.8335, 0.6561], ["O", 0.8578, 0.9087, 0.7456], ["O", 0.1463, 0.8203, 0.6308], ["O", 0.0642, 0.6631, 0.9094], ["O", 0.3998, 0.7242, 0.9051], ["In", 0.3299, 0.1086, 0.7559], ["O", 0.9653, 0.2029, 0.7413], ["In", 0.4942, 0.6669, 0.9412], ["O", 0.6456, 0.4807, 0.6805], ["O", 0.0245, 0.6983, 0.6866], ["O", 0.2373, 0.5164, 0.8524], ["O", 0.673, 0.3419, 0.9597], ["In", 0.9449, 0.8172, 0.7713], ["O", 0.9493, 0.4856, 0.7398], ["In", 0.7678, 0.4531, 0.7661], ["O", 0.4097, 0.097, 0.7155], ["Lu", 0.0221, 0.3123, 0.8336], ["Lu", 0.2183, 0.8877, 0.7084], ["O", 0.5038, 0.5034, 0.9601], ["O", 0.1281, 0.9485, 0.7462], ["O", 0.1565, 0.234, 0.8473], ["In", 0.4996, 0.8636, 0.6551], ["O", 0.999, 0.4958, 0.6298], ["O", 0.4987, 0.5026, 0.6288], ["O", 0.8105, 0.6392, 0.7444], ["In", 0.5876, 0.5347, 0.8326], ["O", 0.3915, 0.0127, 0.787], ["O", 0.1731, 0.3269, 0.6302], ["Lu", 0.4945, 0.8951, 0.7684], ["O", 0.8368, 0.6639, 0.9597], ["O", 0.508, 0.5243, 0.7363], ["O", 0.6451, 0.348, 0.7304], ["In", 0.1664, 0.1632, 0.656], ["O", 0.221, 0.4972, 0.7441], ["In", 0.5347, 0.1989, 0.8075], ["O", 0.3332, 0.6758, 0.9619], ["O", 0.5334, 0.7801, 0.7392], ["Lu", 0.804, 0.9642, 0.8255], ["O", 0.6431, 0.0828, 0.7474], ["Lu", 0.0383, 0.0713, 0.7233], ["Lu", 0.3538, 0.6704, 0.7138], ["In", 0.2274, 0.8557, 0.8163], ["O", 0.9236, 0.4229, 0.8565], ["O", 0.8508, 0.3365, 0.9144], ["O", 0.6602, 0.0181, 0.6817], ["O", 0.6564, 0.0361, 0.8997], ["Lu", 0.3487, 0.4285, 0.7651], ["O", 0.2887, 0.9679, 0.9038], ["In", 0.9422, 0.5566, 0.8237], ["O", 0.3303, 0.6682, 0.6308], ["O", 0.2678, 0.2437, 0.737], ["O", 0.0122, 0.1759, 0.6853], ["O", 0.6725, 0.335, 0.6284], ["In", 0.8222, 0.1519, 0.7731], ["O", 0.8322, 0.6798, 0.6307], ["In", 0.1716, 0.0334, 0.9375], ["Lu", 0.1544, 0.1129, 0.8157], ["Lu", 0.6629, 0.1512, 0.9383], ["O", 0.3438, 0.162, 0.9625], ["O", 0.3057, 0.2367, 0.9076], ["O", 0.9928, 0.0005, 0.632], ["Lu", 0.3136, 0.827, 0.9361], ["O", 0.836, 0.1336, 0.8504], ["O", 0.3284, 0.8112, 0.6834], ["In", 0.3986, 0.6598, 0.8289], ["O", 0.7496, 0.5378, 0.8098], ["In", 0.1104, 0.5486, 0.8822], ["O", 0.4681, 0.4002, 0.863], ["O", 0.6655, 0.7233, 0.91], ["In", 0.5051, 0.3291, 0.6473], ["O", 0.0417, 0.4655, 0.801], ["O", 0.1687, 0.8542, 0.9603], ["O", 0.367, 0.2449, 0.7919], ["In", 0.1002, 0.8386, 0.8833], ["O", 0.5674, 0.1921, 0.8483], ["Lu", 0.3218, 0.4936, 0.6549], ["O", 0.6688, 0.8312, 0.9618], ["O", 0.1055, 0.7157, 0.85], ["In", 0.2758, 0.3688, 0.8799], ["In", 0.8349, 0.8317, 0.9389], ["O", 0.4533, 0.5441, 0.803], ["O", 0.332, 0.7533, 0.8013], ["In", 0.1331, 0.6036, 0.767], ["Lu", 0.6864, 0.7403, 0.7245], ["O", 0.8353, 0.3398, 0.6904], ["Lu", 0.6282, 0.1527, 0.7096], ["O", 0.1846, 0.5151, 0.684], ["O", 0.6082, 0.7603, 0.8457], ["O", 0.8121, 0.8238, 0.6836], ["Lu", 0.4029, 0.1595, 0.8778], ["O", 0.7361, 0.2859, 0.7907], ["O", 0.8391, 0.1609, 0.629], ["O", 0.0094, 0.4871, 0.9626], ["O", 0.5696, 0.2394, 0.9066], ["O", 0.6661, 0.8409, 0.632], ["Lu", 0.1536, 0.6622, 0.655], ["Lu", 0.7426, 0.2305, 0.8757], ["Lu", 0.8361, 0.5314, 0.7057], ["O", 0.243, 0.0143, 0.8422], ["O", 0.4982, 0.0097, 0.6301], ["O", 0.487, 0.9871, 0.9596], ["Lu", 0.0211, 0.3204, 0.9412], ["In", 0.5995, 0.8394, 0.8877], ["O", 0.0507, 0.719, 0.7904], ["Lu", 0.0288, 0.3662, 0.7131], ["O", 0.3534, 0.3292, 0.6763]]}, "definitions": "The barrier for holes is the channel's valence edge less the insulator's, and that for electrons is the insulator's conduction edge less the channel's. By our own rule, the glass's valence edge passes over one filled level for every 20 anions, which in oxides usually puts it 0.2 to 0.7 eV under the highest, and with nitrogen can put it further. Its conduction edge passes over up to as many empty levels that are spread over fewer than ten atoms.", "run_times": ["r²SCAN and HSE06 on the channel's crystal (4 atoms): 11 s on 16 vCPUs (Intel Xeon).", "melt, quench and vibrations of the glass with PET-MAD, 6 runs (110 atoms): 2,014 to 2,132 s each on 4 vCPUs (AMD EPYC).", "r²SCAN relaxation of the glass in the DFT code, 6 runs (110 atoms): 348 to 1,799 s each on 16 vCPUs (Intel Xeon).", "levels of the glass in the DFT code, once with HSE06 and twice with dielectric-dependent PBE0, 6 runs (110 atoms): 777 to 2,196 s each on 16 vCPUs (Intel Xeon).", "melt and quench of the insulator on the channel with PET-MAD, 10 runs (292 atoms): 897 to 1,682 s each on 16 vCPUs (AMD EPYC, Intel Xeon).", "r²SCAN relaxation of the stack in the DFT code, 10 runs (382 atoms): 546 to 1,204 s each on 16 vCPUs (Intel Xeon)."]}